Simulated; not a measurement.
{"property": "energy of a planar fault", "host": "SiC", "host_structure": "zinc-blende", "fault": "intrinsic stacking fault on (1 1 1)", "condition": "+2% of biaxial strain", "series": ["The intrinsic stacking fault on (1 1 1) in zinc-blende SiC, by biaxial strain"], "definition": "The energy is the excess over the perfect crystal, for each unit of the fault's area. The strain lies in the fault's plane, and the crystal is free along the normal.", "method": "r²SCAN, with plane waves and PAW, in a periodic cell of 40 atoms with no vacuum, and one fault in its 50 Å. The stacking defines the structure, so none was searched for. The atoms and the cell relaxed along the normal, keeping the threefold symmetry. The plane waves faded out smoothly about a cutoff of 390 eV, with Gaussian smearing of 0.01 eV, and energies are taken to zero width. It was relaxed on 9×9×1 k-points, and its energy is on 15×15×1. The DFT code's search for lower electronic states ran on each final structure, and included magnetic ones. HSE06, PBEsol and LDA repeated it as single points on r²SCAN's structures, at 390, 390 and 390 eV. The structures were scaled by 1.000 for PBEsol and 0.994 for LDA, which brings the pure host to that functional's own volume. HSE06 took the coarser mesh, and its energies add r²SCAN's change from that to the finer one. TASK gave band edges alone. There is no spin–orbit coupling, and no vibration or temperature. Neighbours are listed out to 2.30 Å, or to 1.22 times the nearest one's distance if that is more.", "known_errors": "Against measured intrinsic, I2 and single Shockley faults in 20 semiconductors, the median error was 10% (6 mJ/m²) in r²SCAN, 11% in HSE06, 18% in PBEsol and 29% in LDA. r²SCAN missed by a factor of 1.7 to 4.6 in ZnO, where it was low, and in GaN, InN, BeO, ZnS and ZnSe, where it was high. Other stackings' energies weren't checked. Cells half as long again moved 14 faults' energies by 1.2 mJ/m² (0.5%) on average, and at most by 9 (2.5%). The effect of strain or of carriers hasn't been checked against measurements.", "fault_energy_mJ_per_m2": {"r2SCAN": 40.4, "HSE06": 28.3, "PBEsol": 20.3, "LDA": 22.4}, "agreement": "The methods agree on the sign. They span 20.1, or 72% of their mean size.", "band_edges": {"about": "These are one-electron levels of the repeated cell, with no exciton. Each shift is from the perfect crystal's edge, aligned by the atoms' potentials midway between faults, and a narrowing over the gap means that the bands overlap. r²SCAN looked for the edges at the crystal's valleys and along lines of the plane's zone, and the other functionals took its best k-points, which are in the cell's first two reciprocal vectors. A share is a level's within 4 Å of a fault's middle, where 15% of the atoms lie. A level that the fault binds weakly or repels depends on the faults' spacing, and on the field that their steps of potential leave between them. A shift away from the gap comes from the repetition, and a lone fault has none. Against 12 measured falls of an exciton's energy at stacking faults, HSE06's narrowing had a median error of 23% (0.03 eV). It was within 15% for six of seven faults in 4H-SiC and 78% too large for the (4,1) fault, and 31 to 52% too small in GaN, ZnO and GaAs. Other boundaries' levels weren't checked. Cells half as long again moved five narrowings by 0.02 eV (14%) on average, and more than doubled 3C-SiC's, which is polar.", "HSE06": {"perfect_gap_eV": 2.111, "narrowing_eV": -0.003, "last_filled_level": {"shift_eV": 0.015, "share_near_a_fault": 0.14, "k_in_the_plane": [0.0, 0.0]}, "first_empty_level": {"shift_eV": 0.018, "share_near_a_fault": 0.02, "k_in_the_plane": [0.5, 0.5]}}, "r2SCAN": {"perfect_gap_eV": 1.601, "narrowing_eV": -0.003, "last_filled_level": {"shift_eV": 0.014, "share_near_a_fault": 0.14, "k_in_the_plane": [0.0, 0.0]}, "first_empty_level": {"shift_eV": 0.017, "share_near_a_fault": 0.02, "k_in_the_plane": [0.5, 0.5]}}, "TASK": {"perfect_gap_eV": 1.87, "narrowing_eV": 0.003, "last_filled_level": {"shift_eV": 0.019, "share_near_a_fault": 0.14, "k_in_the_plane": [0.0, 0.0]}, "first_empty_level": {"shift_eV": 0.016, "share_near_a_fault": 0.02, "k_in_the_plane": [0.5, 0.5]}}, "agreement_on_the_narrowing": "Every method is within 0.01 of zero."}, "rise_in_an_electron's_potential_energy_across_the_fault_towards_the_cation_face_eV": {"r2SCAN": 0.286, "HSE06": 0.29, "PBEsol": 0.278, "LDA": 0.279}, "at_the_fault_r2SCAN": {"energy_for_each_cell_of_the_plane_meV": 21.6, "area_of_that_cell_ang2": 8.55, "on_the_coarser_mesh_mJ_per_m2": 40.4, "expansion_along_the_normal_ang": 0.018, "layers_by_cubic_or_hexagonal_stacking": "ccccccccchhccccccccc", "nearest_inequivalent_atoms": [{"element": "C", "height_ang": -5.33, "stacking": "cubic", "neighbours_ang": "1 Si at 1.890, 3 Si at 1.916", "bader_charge_e": -2.85}, {"element": "Si", "height_ang": -4.72, "stacking": "cubic", "neighbours_ang": "1 C at 1.889, 3 C at 1.916", "bader_charge_e": 2.85}, {"element": "C", "height_ang": -2.83, "stacking": "cubic", "neighbours_ang": "1 Si at 1.889, 3 Si at 1.918", "bader_charge_e": -2.85}, {"element": "Si", "height_ang": -2.21, "stacking": "hexagonal", "neighbours_ang": "1 C at 1.895, 3 C at 1.918", "bader_charge_e": 2.84}, {"element": "C", "height_ang": -0.31, "stacking": "hexagonal", "neighbours_ang": "1 Si at 1.895, 3 Si at 1.917", "bader_charge_e": -2.85}, {"element": "Si", "height_ang": 0.31, "stacking": "hexagonal", "neighbours_ang": "1 C at 1.895, 3 C at 1.917", "bader_charge_e": 2.85}, {"element": "C", "height_ang": 2.21, "stacking": "hexagonal", "neighbours_ang": "1 Si at 1.895, 3 Si at 1.916", "bader_charge_e": -2.85}, {"element": "Si", "height_ang": 2.82, "stacking": "cubic", "neighbours_ang": "1 C at 1.889, 3 C at 1.916", "bader_charge_e": 2.86}, {"element": "C", "height_ang": 4.71, "stacking": "cubic", "neighbours_ang": "1 Si at 1.889, 3 Si at 1.916", "bader_charge_e": -2.85}, {"element": "Si", "height_ang": 5.33, "stacking": "cubic", "neighbours_ang": "1 C at 1.890, 3 C at 1.916", "bader_charge_e": 2.85}]}, "perfect_crystal_r2SCAN": {"space_group": "F-43m (216)", "unstrained_cell_to_which_the_indices_refer": {"a_ang": 4.356, "b_ang": 4.356, "c_ang": 4.356, "alpha": 90.0, "beta": 90.0, "gamma": 90.0}, "bulk_modulus_at_fixed_shape_and_sites_GPa": 227, "unstrained_gap_eV": 1.72, "stress_xx_yy_zz_GPa_tension_positive": [11.3, 11.3, 0.0], "atoms": [{"element": "C", "neighbours_ang": "1 Si at 1.889, 3 Si at 1.916", "bader_charge_e": -2.85}, {"element": "Si", "neighbours_ang": "1 C at 1.889, 3 C at 1.916", "bader_charge_e": 2.85}]}, "structure_r2SCAN": {"space_group": "P3m1 (156)", "cell_ang": [[3.142, 0.0, 0.0], [1.571, 2.721, 0.0], [0.0, 0.0, 50.143]], "atoms_ang": ["Si 0.000 0.000 -0.010", "C 0.000 0.000 1.880", "Si 3.142 1.814 2.496", "C 3.142 1.814 4.386", "Si 1.571 0.907 5.003", "C 1.571 0.907 6.892", "Si 0.000 0.000 7.509", "C 0.000 0.000 9.399", "Si 3.142 1.814 10.015", "C 3.142 1.814 11.905", "Si 1.571 0.907 12.521", "C 1.571 0.907 14.411", "Si 0.000 0.000 15.028", "C 0.000 0.000 16.917", "Si 3.142 1.814 17.534", "C 3.142 1.814 19.424", "Si 1.571 0.907 20.040", "C 1.571 0.907 21.929", "Si 0.000 0.000 22.551", "C 0.000 0.000 24.446", "Si 1.571 0.907 25.067", "C 1.571 0.907 26.962", "Si 0.000 0.000 27.577", "C 0.000 0.000 29.466", "Si 3.142 1.814 30.083", "C 3.142 1.814 31.973", "Si 1.571 0.907 32.589", "C 1.571 0.907 34.479", "Si 0.000 0.000 35.096", "C 0.000 0.000 36.985", "Si 3.142 1.814 37.602", "C 3.142 1.814 39.492", "Si 1.571 0.907 40.108", "C 1.571 0.907 41.998", "Si 0.000 0.000 42.614", "C 0.000 0.000 44.504", "Si 3.142 1.814 45.121", "C 3.142 1.814 47.010", "Si 1.571 0.907 47.627", "C 1.571 0.907 49.517"]}, "run_times": ["r²SCAN relaxation of the perfect crystal, in the DFT code (2 atoms): 8 s on 8 vCPUs (AMD EPYC).", "r²SCAN relaxation of a fault, with single points of it and of the perfect crystal, in the DFT code (40 atoms): 430 s on 16 vCPUs (Intel Xeon).", "HSE06 single points on r²SCAN's structures, in the DFT code (40 atoms): 292 s on 16 vCPUs (Intel Xeon).", "PBEsol search for the perfect crystal's volume, in the DFT code (2 atoms): 3 s on 8 vCPUs (AMD EPYC).", "PBEsol single points on r²SCAN's structures, in the DFT code (40 atoms): 173 s on 16 vCPUs (Intel Xeon).", "LDA search for the perfect crystal's volume, in the DFT code (2 atoms): 4 s on 8 vCPUs (AMD EPYC).", "LDA single points on r²SCAN's structures, in the DFT code (40 atoms): 77 s on 16 vCPUs (Intel Xeon).", "TASK single points on r²SCAN's structures, in the DFT code (40 atoms): 158 s on 16 vCPUs (Intel Xeon)."]}